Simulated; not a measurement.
{"material": "amorphous SiO₂/largely crystalline HfO₂ with an oxide layer of 50% Hg and 50% Zr", "family": "dipole layers between amorphous silica and largely crystalline hafnia", "design": {"dopant": "Zr", "codopant": "Hg", "share": 50}, "added_cations_1e14_per_cm2": {"Hg": 3.63, "Zr": 3.63}, "method": "Learned potentials made this structure. NEP89 quenched the two films, and PET-MAD relaxed them, and then, with every mass set to 25 u, melted the middle of the stack at 5000 K, held it at 3200 K for 4.5 ps, cooled it to 1400 K in 9 ps and then to 100 K, and relaxed it. r²SCAN at 500 eV (PAW, Γ point, dipole correction) then relaxed it for up to 12 steps, towards 0.12 eV/Å. Atoms tagged 0 stayed where the potentials put them, and those tagged 2 moved as one body. The undoped stacks' and crystalline oxides' values were calculated beforehand in the DFT code, with the same PAW files. A threshold shift is the vacuum step of a blank, which is the same stack with a layer of HfO₂, less this stack's.", "check_against_measurements": "This method missed its check: for six elements, differences between mean shifts were 0.32 V off, where 0.25 was allowed and predicting no change gives 0.44. That supports a large change's direction, and not its size. The other quantities are unchecked. No measured shift was compared for Hg. No measured shift was compared for Zr.", "limits": "There is no silicon channel, gate metal or fixed charge, and the layer was put at the interface by hand. The potentials have no explicit long-range electrostatics. PET-MAD's energies favour large dipoles more than r²SCAN's do, so it probably exaggerates differences between layers. The slab's free faces can set its gap. The melt's height is fixed by an assumed volume for each oxide, which the added thickness mostly repeats.", "note": "This is one small glass. Its step scatters from glass to glass by 0.6 to 1.2 V, depending on the layer, so only the mean of many is a prediction. A state's shares are as the DFT code divides it among the atoms, and another division would give other shares.", "zero_of_the_shifts": "The blank only adds HfO₂ to HfO₂, which should shift nothing, yet its vacuum step lies 0.26 ± 0.05 V from that of the stack with no layer, for an unknown cause. So the zero of these shifts is unsure by about that much, and those from the blank were mostly more negative than the measured ones.", "r2SCAN": {"vacuum_step_hafnia_less_silica_eV": -1.054, "slab_gap_eV": 1.274, "highest_filled_state_shares": {"O": 0.93, "Si": 0.0, "Hf": 0.06, "Zr": 0.0, "Hg": 0.0}, "lowest_empty_state_shares": {"O": 0.47, "Si": 0.01, "Hf": 0.02, "Zr": 0.01, "Hg": 0.49}, "threshold_shift_V": 0.258, "largest_force_left_eV_per_angstrom": 1.068, "dopants": {"Hg": {"effective_coordination_number": 2.41, "oxygen_bond_angstrom": 2.116, "share_of_its_oxygens_on_Si": 0.5, "share_of_its_oxygens_on_Hf": 0.5}, "Zr": {"effective_coordination_number": 4.78, "oxygen_bond_angstrom": 2.058, "share_of_its_oxygens_on_Si": 0.38, "share_of_its_oxygens_on_Hf": 0.5}}, "Si_O_Si_bridges": 42, "oxygens_on_one_Si": 12, "O_O_bonds": 0}, "structure_from_the_learned_potentials": {"cell_angstrom": [10.5, 10.5, 29.0], "elements": "O Si O O Si O O O Si O O O Si Si O O Si O O Si Si Si O O O O O O O Si Si O O Si O Si Si O Si O O O O O O O Si O O Si O Si O Si O Si O O O Si O O O Si O O Si Si O O O O O O Hf O O Hf O Hf O Hf O O Hf O O O O O O Hf O O Hf Hf O O Hf O Hf O O O O O O Hf Hf Hf O Hf O Hf Hf O Hf O O O O Hf O O O Hf Hf O O Hf O O O Hf O O Hf O O O Hf O O O Zr Zr O O O Hg Hg Hg O O O Zr Hg O O O O O O Zr", "tags": "11101001111001111000000001101101110011010000100011111010011010010000101122212222121121212211212111112211211111222112112211221221122212111222122111111111111111111111", "positions_angstrom": [[0.319, 8.673, 12.474], [2.775, 0.902, 15.23], [5.919, 6.084, 9.079], [5.727, 4.44, 7.242], [5.992, 8.35, 10.861], [9.86, 3.636, 5.842], [4.069, 10.345, 7.58], [2.609, 2.136, 11.864], [2.051, 1.053, 10.807], [6.795, 3.748, 9.515], [5.71, 7.688, 12.29], [3.89, 1.062, 5.238], [5.192, 7.603, 6.026], [6.134, 1.024, 10.841], [0.641, 5.371, 10.171], [3.12, 5.996, 9.234], [1.522, 6.402, 9.309], [2.062, 2.992, 5.59], [9.553, 6.292, 6.0], [6.739, 4.906, 8.399], [4.602, 10.347, 6.035], [10.162, 10.208, 6.468], [0.714, 2.523, 7.778], [4.682, 3.587, 5.154], [3.867, 2.398, 7.496], [9.135, 0.55, 13.497], [2.148, 10.05, 11.38], [0.279, 1.008, 5.67], [8.937, 2.331, 8.962], [8.477, 8.648, 9.305], [3.622, 2.554, 5.877], [1.408, 7.867, 10.034], [5.152, 1.692, 11.889], [6.541, 7.586, 13.69], [6.201, 0.14, 6.203], [4.479, 6.776, 8.87], [1.645, 8.507, 11.545], [0.575, 1.406, 10.22], [4.22, 1.172, 8.522], [3.027, 1.129, 9.549], [7.399, 4.626, 5.266], [4.439, 8.884, 5.328], [8.222, 4.952, 7.713], [5.248, 6.187, 5.231], [5.618, 1.215, 9.309], [1.017, 6.368, 7.707], [5.783, 4.693, 5.649], [9.318, 7.638, 8.335], [8.936, 10.485, 18.1], [10.276, 4.803, 11.458], [2.66, 7.509, 12.293], [3.953, 2.322, 12.759], [1.209, 1.036, 14.821], [8.778, 4.847, 6.166], [6.315, 9.943, 11.159], [7.301, 9.563, 6.705], [8.658, 9.953, 5.927], [0.523, 3.566, 12.128], [7.433, 7.829, 10.268], [10.303, 7.266, 7.091], [7.56, 1.769, 11.042], [10.142, 0.188, 8.022], [4.367, 7.405, 7.396], [8.088, 3.02, 10.147], [7.586, 9.566, 8.308], [0.325, 8.695, 6.437], [10.347, 1.604, 8.789], [0.586, 2.57, 6.162], [8.883, 4.187, 10.877], [6.732, 8.081, 6.303], [9.271, 9.578, 10.331], [4.731, 8.067, 9.886], [8.789, 9.412, 21.832], [5.29, 6.689, 22.031], [1.791, 8.163, 23.417], [0.223, 8.424, 18.786], [3.532, 1.767, 23.841], [0.036, 0.326, 22.311], [5.283, 4.159, 21.834], [0.037, 5.575, 22.318], [9.072, 4.196, 14.824], [5.292, 8.162, 23.421], [5.601, 2.248, 18.876], [3.213, 3.036, 19.2], [7.038, 0.325, 22.318], [1.691, 0.575, 18.288], [7.036, 1.764, 23.846], [5.763, 8.413, 14.817], [0.04, 9.458, 23.784], [1.788, 6.688, 22.029], [7.757, 1.532, 16.258], [8.956, 4.248, 19.703], [1.786, 1.439, 22.025], [5.569, 7.707, 17.81], [8.784, 2.911, 23.422], [1.98, 9.331, 19.587], [3.433, 0.236, 20.166], [4.24, 3.856, 13.206], [4.631, 8.937, 16.393], [8.236, 7.634, 18.715], [1.784, 2.911, 23.418], [7.043, 9.458, 23.794], [3.571, 5.305, 20.263], [8.069, 8.172, 13.438], [3.539, 7.019, 23.841], [3.189, 9.852, 15.367], [8.347, 2.555, 18.731], [5.109, 4.032, 19.682], [10.434, 1.37, 18.565], [3.659, 6.899, 18.403], [0.036, 1.764, 23.842], [3.538, 5.576, 22.316], [8.789, 6.689, 22.03], [3.72, 1.218, 18.381], [1.776, 4.424, 19.716], [8.787, 1.442, 22.029], [9.788, 7.722, 17.026], [3.156, 8.892, 17.918], [3.542, 9.461, 23.792], [0.041, 7.016, 23.845], [10.242, 2.231, 16.734], [8.899, 9.237, 19.715], [5.295, 9.409, 21.836], [5.288, 1.438, 22.032], [7.038, 5.048, 20.003], [8.791, 8.162, 23.419], [7.037, 5.574, 22.319], [0.022, 5.463, 20.239], [3.028, 7.732, 20.052], [3.537, 0.325, 22.315], [7.027, 4.207, 23.795], [1.794, 9.41, 21.831], [0.064, 6.601, 15.605], [5.284, 2.913, 23.42], [7.274, 0.008, 20.032], [10.497, 0.066, 20.245], [7.047, 0.947, 18.198], [8.778, 4.161, 21.837], [7.041, 7.015, 23.846], [1.784, 4.16, 21.835], [6.97, 6.26, 17.736], [0.029, 4.207, 23.791], [3.533, 4.21, 23.792], [3.205, 1.781, 16.525], [8.459, 3.43, 16.534], [9.796, 0.664, 15.352], [8.867, 5.046, 17.879], [6.703, 4.505, 16.427], [9.922, 9.323, 15.917], [1.95, 4.764, 16.203], [2.903, 7.317, 14.26], [5.456, 4.239, 14.806], [3.593, 7.032, 16.151], [5.34, 0.083, 17.47], [2.017, 5.636, 18.128], [9.088, 9.503, 12.33], [1.334, 3.865, 13.946], [9.896, 5.947, 12.535], [8.052, 7.021, 16.2], [0.262, 3.045, 19.582], [3.766, 1.433, 14.063], [6.916, 6.04, 13.965], [5.082, 5.319, 18.218], [9.008, 6.112, 14.341]]}, "structure_after_r2SCAN": {"cell_angstrom": [10.5, 10.5, 29.0], "elements": "O Si O O Si O O O Si O O O Si Si O O Si O O Si Si Si O O O O O O O Si Si O O Si O Si Si O Si O O O O O O O Si O O Si O Si O Si O Si O O O Si O O O Si O O Si Si O O O O O O Hf O O Hf O Hf O Hf O O Hf O O O O O O Hf O O Hf Hf O O Hf O Hf O O O O O O Hf Hf Hf O Hf O Hf Hf O Hf O O O O Hf O O O Hf Hf O O Hf O O O Hf O O Hf O O O Hf O O O Zr Zr O O O Hg Hg Hg O O O Zr Hg O O O O O O Zr", "tags": "11101001111001111000000001101101110011010000100011111010011010010000101122212222121121212211212111112211211111222112112211221221122212111222122111111111111111111111", "positions_angstrom": [[0.402, 8.399, 12.418], [2.802, 0.379, 15.158], [5.945, 6.116, 9.069], [5.727, 4.44, 7.242], [5.936, 8.366, 10.876], [9.86, 3.636, 5.842], [4.069, 10.345, 7.58], [2.473, 1.828, 11.974], [2.008, 0.887, 10.751], [6.868, 3.812, 9.582], [5.695, 7.537, 12.224], [3.89, 1.062, 5.238], [5.192, 7.603, 6.026], [6.047, 1.059, 10.903], [0.685, 5.292, 10.2], [3.145, 5.938, 9.218], [1.541, 6.31, 9.27], [2.062, 2.992, 5.59], [9.553, 6.292, 6.0], [6.739, 4.906, 8.399], [4.602, 10.347, 6.035], [10.162, 10.208, 6.468], [0.714, 2.523, 7.778], [4.682, 3.587, 5.154], [3.867, 2.398, 7.496], [9.279, 0.051, 13.516], [2.139, 9.868, 11.236], [0.279, 1.008, 5.67], [8.896, 2.26, 8.95], [8.499, 8.672, 9.293], [3.622, 2.554, 5.877], [1.365, 7.789, 9.92], [5.104, 1.884, 11.917], [6.498, 7.21, 13.603], [6.201, 0.14, 6.203], [4.479, 6.776, 8.87], [1.685, 8.325, 11.434], [0.552, 1.383, 10.232], [4.22, 1.172, 8.522], [3.02, 1.141, 9.554], [7.399, 4.626, 5.266], [4.439, 8.884, 5.328], [8.222, 4.952, 7.713], [5.248, 6.187, 5.231], [5.589, 1.247, 9.354], [1.017, 6.368, 7.707], [5.783, 4.693, 5.649], [9.318, 7.638, 8.335], [8.945, 9.823, 17.889], [10.362, 4.747, 11.509], [2.749, 7.284, 12.04], [3.797, 2.038, 12.869], [1.182, 0.56, 14.78], [8.778, 4.847, 6.166], [6.088, 9.966, 11.244], [7.301, 9.563, 6.705], [8.658, 9.953, 5.927], [0.875, 3.771, 12.311], [7.453, 7.947, 10.364], [10.303, 7.266, 7.091], [7.508, 1.73, 11.076], [10.142, 0.188, 8.022], [4.367, 7.405, 7.396], [8.098, 2.946, 10.168], [7.586, 9.566, 8.308], [0.325, 8.695, 6.437], [10.347, 1.604, 8.789], [0.586, 2.57, 6.162], [9.069, 3.912, 10.986], [6.732, 8.081, 6.303], [9.346, 9.536, 10.346], [4.712, 8.077, 9.868], [8.785, 8.712, 21.697], [5.286, 5.99, 21.896], [1.786, 7.464, 23.282], [0.19, 7.736, 18.687], [3.528, 1.068, 23.706], [0.032, -0.373, 22.176], [5.279, 3.46, 21.699], [0.032, 4.876, 22.183], [9.003, 3.524, 14.638], [5.288, 7.463, 23.286], [5.6, 1.592, 18.767], [3.215, 2.356, 19.169], [7.034, -0.374, 22.183], [1.696, -0.097, 18.103], [7.032, 1.065, 23.711], [5.712, 7.92, 14.795], [0.036, 8.759, 23.649], [1.784, 5.989, 21.894], [7.71, 0.851, 16.125], [8.957, 3.559, 19.588], [1.782, 0.74, 21.89], [5.5, 7.009, 17.653], [8.78, 2.212, 23.287], [1.985, 8.618, 19.457], [3.431, -0.489, 19.973], [3.705, 3.484, 13.672], [4.528, 8.323, 16.361], [8.227, 6.967, 18.601], [1.78, 2.212, 23.283], [7.039, 8.759, 23.659], [3.561, 4.649, 20.096], [8.031, 7.784, 13.49], [3.535, 6.32, 23.706], [3.12, 9.323, 15.324], [8.327, 1.889, 18.568], [5.093, 3.359, 19.586], [10.457, 0.687, 18.46], [3.619, 6.157, 18.313], [0.032, 1.065, 23.707], [3.534, 4.876, 22.181], [8.785, 5.99, 21.895], [3.685, 0.624, 18.287], [1.76, 3.768, 19.568], [8.782, 0.743, 21.894], [9.818, 6.958, 16.988], [2.988, 8.029, 17.682], [3.538, 8.762, 23.657], [0.037, 6.317, 23.71], [10.194, 1.563, 16.591], [8.896, 8.573, 19.597], [5.291, 8.71, 21.701], [5.284, 0.739, 21.897], [7.037, 4.396, 19.823], [8.787, 7.463, 23.284], [7.033, 4.875, 22.184], [0.014, 4.782, 20.08], [2.986, 7.024, 19.916], [3.533, -0.374, 22.18], [7.023, 3.508, 23.66], [1.79, 8.711, 21.696], [0.058, 5.756, 15.549], [5.28, 2.214, 23.285], [7.286, -0.666, 19.867], [10.482, -0.602, 20.083], [7.005, 0.286, 18.107], [8.774, 3.462, 21.702], [7.037, 6.316, 23.711], [1.78, 3.461, 21.7], [6.937, 5.593, 17.702], [0.025, 3.508, 23.656], [3.529, 3.511, 23.657], [3.221, 1.309, 16.416], [8.45, 2.771, 16.43], [9.538, -0.131, 15.486], [8.885, 4.366, 17.741], [6.751, 3.923, 16.303], [10.011, 8.504, 15.802], [2.09, 4.621, 15.604], [3.081, 6.929, 13.928], [5.209, 3.801, 15.001], [3.605, 6.242, 15.804], [5.268, -0.575, 17.388], [2.036, 4.852, 17.876], [9.089, 9.024, 12.289], [0.742, 2.448, 13.902], [9.739, 5.838, 12.537], [8.057, 6.372, 16.111], [0.265, 2.375, 19.418], [3.772, 0.849, 13.936], [6.759, 5.611, 13.787], [5.087, 4.604, 18.073], [8.782, 5.482, 14.29]]}, "run_times": ["melt and quench of 2 cells with the learned potential PET-MAD, 64 runs (164 atoms): 2,432 to 6,068 s each on 4 vCPUs (AMD EPYC, Intel Xeon).", "r²SCAN relaxation, 117 runs (164 atoms): 139 to 2,108 s each on 16 vCPUs (AMD EPYC, Intel Xeon).", "HSE06 single point, 2 runs (164 atoms): 415 to 482 s each on 16 vCPUs (AMD EPYC)."]}